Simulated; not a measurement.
{"formula": "Ca2LaRuO6", "space_group": "Pc", "property": "refractive index and optical absorption", "method": {"name": "r²SCAN by independent particles, moved to HSE06's gap, without excitons, local fields, phonons or spin–orbit coupling", "program": "dft", "known_error": "We have no test on magnets, and in our tests on 54 other crystals with direct gaps over 1.2 eV, it missed the refractive index measured below the gap by 3% on average."}, "notes": ["In a magnet one shift for all transitions is crude, and those within an ion's own shell, which colour many such crystals, are missing. r²SCAN misplaces the f levels of La, so the transitions from or to them are unreliable.", "The onsets share the error of HSE06's gap. In our one test on a magnet of a 4d or 5d metal HSE06's gap was about 2 eV wider than the measured one, and in 44 magnetic insulators of 3d metals it missed by 0.7 eV on average.", "The remaining notes are on the crystal's structure and ground state.", "r²SCAN can choose the wrong magnetic order, or give one to a crystal that really has none."], "caution": "The crystal's structure or ground state is in some doubt; see the notes after the results.", "values": {"refractive_index_at_long_wavelengths": 2.2, "electronic_permittivity": 4.82, "refractive_index_at_589_nm": 2.31, "refractive_index_at_589_nm_by_polarisation": {"at 57° from a": 2.27, "at 23° from c": 2.32, "along b": 2.34}, "birefringence_at_long_wavelengths": 0.047, "birefringence_at_589_nm": 0.066, "abbe_number": 11, "onset_of_direct_absorption_at_1_per_μm_eV": 2.9, "onset_above_band_gap_eV": 0.05, "onset_of_direct_absorption_at_10_per_μm_eV": 3.1, "direct_absorption_at_589_nm_per_μm": 0, "efficiency_of_an_ideal_solar_cell_0.5_μm_thick_by_direct_absorption_percent": 5.5}, "structure": {"cell": {"a": 5.603, "b": 5.854, "c": 9.805, "beta": 124.66}, "sites": [["Ca", "2a", 0, 0.1905, 0], ["Ca", "2a", 0.2649, 0.2467, 0.7475], ["La", "2a", 0.5256, 0.305, 0.4938], ["Ru", "2a", 0.7631, 0.2497, 0.2453], ["O", "2a", 0.0978, 0.2018, 0.4751], ["O", "2a", 0.423, 0.2932, 0.0181], ["O", "2a", 0.5323, 0.0679, 0.2967], ["O", "2a", 0.6549, 0.4703, 0.8099], ["O", "2a", 0.8767, 0.0264, 0.6816], ["O", "2a", 0.9968, 0.4298, 0.1947]], "relaxed_in": "r²SCAN", "starting_structure": "a calculated one from the Materials Project"}, "ground_state": {"method": "r²SCAN", "program": "dft", "energy_above_hull_meV_per_atom": 0, "magnetic_order": "antiferromagnetic"}, "notes_on_the_results": {"notes": ["Every transition is moved up by 1.31 eV, which makes the least direct gap 2.89 eV, as in HSE06. The band gap in HSE06 is 2.85 eV, and without phonons nothing is absorbed between the two.", "The transition across r²SCAN's least direct gap is forbidden or nearly so: its Kane energy 2|p|²/m is under 0.01 eV. No transition at that point up to 3.0 eV higher has a mean Kane energy of 1 eV.", "The polarisations' onsets lie close together: their spread, from where one reaches 1 per μm to where all do, is 0.05 eV.", "Up to 10 eV, the mean ε₂, smoothed, has peaks of 2.3 at 3.2 eV, 5.5 at 4.3 eV, 5.0 at 7.4 eV and 6.3 at 8.7 eV.", "Sunlight (AM1.5G) offers 2.7 mA/cm² above the band gap of 2.85 eV, of which a film 500 nm thick on a mirror, with no reflection at its front, absorbs 2.3. With only the radiative loss of a perfect absorber with that gap, a film's efficiency would be 5.5%.", "The remaining notes are on the crystal's structure and ground state.", "Without a U, the gap in r²SCAN of a compound with moments on an open d shell can be several times too narrow.", "The ground state leaves out spin–orbit coupling, which is strong on Ru, and can change or remove the moments, and with them the order and any gap."]}, "run_times": {"this_property": ["HSE06 single point with band energies (40 atoms, 16 k-points, bands at 4 k-points, spin-polarised): 1.8 min on 32 vCPUs (AMD EPYC).", "r²SCAN single point with independent-particle optics, 2 runs (40 atoms, 96 k-points, spin-polarised): 2.0 min (1 k-point for the optics, 164 empty bands) and 39 min (223 empty bands) on 16 vCPUs (AMD EPYC).", "Together these used 12 vCPU-hours."]}}